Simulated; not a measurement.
{"formula": "ZrNbSi", "space_group": "I4/mmm", "property": "optical response and colour of a metal", "method": {"name": "r²SCAN", "program": "dft", "known_error": "In our tests on 21 metals, its reflectance near 633 nm missed the measured one by 4 percentage points in the median, but by 19 to 28 in copper, TiN and AuAl₂, and in an earlier test by 38 in VN."}, "notes": ["The spectrum is that of independent particles, without local fields or spin–orbit coupling. The free electrons' damping isn't calculated, but taken as 0.1 eV. The transitions between bands are smeared by 0.1 eV, and their lifetimes, which would smooth peaks and dips, are left out.", "A reflectance is a flat surface's at normal incidence, and the colour is that of its mirror reflection in daylight. They and ε are means over polarisations. The film is free-standing and has that mean ε, and the sunlight is AM1.5G. The sphere is far smaller than the wavelength, and a value for a range is a mean over photon energy.", "The lowest plasmon is taken as the first energy at which ε₁ rises through zero with an ε₂ under 2, or under 5 if that zero is sharp. The strongest peak of energy loss can lie far higher. Over 8 eV ε₁ often grazes zero, so the plasmon can be many eV wide, and another zero could have counted. Its energy hasn't been tested against measurement."], "caution": "The crystal's structure or ground state is in some doubt; see the notes after the results.", "values": {"unscreened_plasma_energy_of_free_electrons_eV": 4.46, "least_unscreened_plasma_energy_over_polarisations_eV": 3.49, "polarisation_of_plasmon_and_onset": "across c", "lowest_plasmon_eV": 18.05, "interband_onset_eV": null, "reflectance_percent": {"450 nm": 50, "550 nm": 55, "633 nm": 58, "650 nm": 57}, "permittivity_at_633_nm": {"ε1": 0.51, "ε2": 26}, "interband_ε2": {"0.5 eV": 46, "0.75 eV": 36, "1 eV": 34, "1.25 eV": 31, "1.5 eV": 28, "2 eV": 25, "3 eV": 17, "5 eV": 9.6}, "colour_CIELAB": {"L*": 79, "a*": 0, "b*": 5, "C*": 5}, "sunlight_absorbed_by_an_opaque_piece_percent": 42, "daylight_through_a_10_nm_film_percent": 20, "width_of_hyperbolic_range_eV": 0.0, "absorption_of_a_small_sphere_in_water_um2_per_um3": {"400 to 700 nm": 13, "700 to 1350 nm": 4.7}, "mean_interband_ε2_from_800_to_2500_nm": 34}, "structure": {"cell": {"a": 3.831, "c": 14.814}, "sites": [["Zr", "4e", 0, 0, 0.1778], ["Nb", "4c", 0, 0.5, 0], ["Si", "4e", 0, 0, 0.3665]], "relaxed_in": "r²SCAN", "starting_structure": "a calculated one from the Alexandria database"}, "ground_state": {"method": "r²SCAN", "program": "dft", "energy_above_hull_meV_per_atom": 6, "magnetic_order": "none"}, "notes_on_the_results": {"notes": ["The free electrons' plasma energy is 4.46 eV (4.9 across c and 3.5 along c). The plasmon is given for light polarised across c, where the crystal conducts best. That polarisation's ε₁ first rises through zero at 1.50 eV, but with an ε₂ of 26 that is too damped to count as a plasmon. The lowest zero that is sharp, or has little loss, is the plasmon at 18.05 eV.", "Up to 8 eV, the mean ε₂ of the transitions between bands has a local peak of 11 at 7.0 eV. For light polarised across c, the ε₂ of the transitions between bands is already over 1 at 0.3 eV, the lowest energy that is looked at, so no onset is given. A clear window, in which it stays under 1 just above the plasmon, is looked for only where the plasmon lies under 5 eV.", "At 633 nm, depending on the polarisation, it reflects 57% across c and 59% along c, a contrast of 3 points by the unrounded values.", "The absorption of a small sphere of it in water has no strong, clear peak between 0.5 and 5 eV, but rises to 53 μm² per μm³ by 5 eV. The sphere's plasmon needs ε₁ near −3.5 and a small ε₂.", "From 5.72 eV to 7.05 eV, ε₁ is negative for one polarisation and positive for another, and that is the widest of several such stretches. But to count as hyperbolic it has to be larger in size than ε₂ in both, and no such range is 0.05 eV wide. Within that stretch it comes nearest at 6.96 eV, where ε is −3.1 + 9.3i across c and 4.3 + 13i along c.", "The remaining notes are on the crystal's structure and ground state.", "The crystal lies 6 meV per atom above another structure of this formula, one from OQMD in space group Pnma."]}, "run_times": {"this_property": ["r²SCAN single point with independent-particle optics (6 atoms, 512 k-points, 83 bands, k·p interpolation between the k-points): 39 s on 4 vCPUs (Intel Xeon)."]}}